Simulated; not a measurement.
{"formula": "Ca6Au5", "space_group": "Immm", "property": "optical response and colour of a metal", "method": {"name": "r²SCAN", "program": "dft", "known_error": "In our tests on 21 metals, its reflectance near 633 nm missed the measured one by 4 percentage points in the median, but by 19 to 28 in copper, TiN and AuAl₂, and in an earlier test by 38 in VN."}, "notes": ["The spectrum is that of independent particles, without local fields or spin–orbit coupling. The free electrons' damping isn't calculated, but taken as 0.1 eV. The transitions between bands are smeared by 0.1 eV, and their lifetimes, which would smooth peaks and dips, are left out.", "A reflectance is a flat surface's at normal incidence, and the colour is that of its mirror reflection in daylight. They and ε are means over polarisations. The film is free-standing and has that mean ε, and the sunlight is AM1.5G. The sphere is far smaller than the wavelength, and a value for a range is a mean over photon energy. The dip is the lowest clear local minimum from 390 to 750 nm, and its place is only rough.", "r²SCAN puts the filled d bands of Au too high, so any transitions from them begin too low, in a true metal by some tenths of an eV.", "The lowest plasmon is taken as the first energy at which ε₁ rises through zero with an ε₂ under 2, or under 5 if that zero is sharp. The strongest peak of energy loss can lie far higher. Over 8 eV ε₁ often grazes zero, so the plasmon can be many eV wide, and another zero could have counted. Its energy hasn't been tested against measurement."], "structure": {"cell": {"a": 5.094, "b": 7.21, "c": 15.279}, "sites": [["Ca", "4g", 0, 0.2464, 0], ["Ca", "8l", 0, 0.2519, 0.3324], ["Au", "2b", 0, 0.5, 0.5], ["Au", "4i", 0, 0, 0.1675], ["Au", "4j", 0.5, 0, 0.3359]], "relaxed_in": "r²SCAN", "starting_structure": "a calculated one from the Alexandria database"}, "values": {"unscreened_plasma_energy_of_free_electrons_eV": 3.9, "least_unscreened_plasma_energy_over_polarisations_eV": 3.25, "polarisation_of_plasmon_and_onset": "along b", "lowest_plasmon_eV": 10.64, "interband_onset_eV": null, "reflectance_percent": {"450 nm": 34, "550 nm": 66, "633 nm": 82, "650 nm": 82}, "permittivity_at_633_nm": {"ε1": -9.5, "ε2": 3.4}, "dip_in_reflectance": {"wavelength_nm": 480, "reflectance_percent": 31}, "interband_ε2": {"0.5 eV": 107, "0.75 eV": 52, "1 eV": 24, "1.25 eV": 15, "1.5 eV": 8.1, "2 eV": 2.9, "3 eV": 5.2, "5 eV": 5.3}, "plasmonic_quality_−ε1/ε2_at_633_nm": 2.8, "colour_CIELAB": {"L*": 85, "a*": 7, "b*": 33, "C*": 34}, "sunlight_absorbed_by_an_opaque_piece_percent": 29, "daylight_through_a_10_nm_film_percent": 68, "width_of_hyperbolic_range_eV": 0.0, "absorption_of_a_small_sphere_in_water_um2_per_um3": {"400 to 700 nm": 47, "700 to 1350 nm": 3.9}, "mean_interband_ε2_from_800_to_2500_nm": 35}, "ground_state": {"method": "r²SCAN", "program": "dft", "energy_above_hull_meV_per_atom": 52, "magnetic_order": "none"}, "notes_on_the_results": {"notes": ["The free electrons' plasma energy is 3.90 eV (3.2 along a, 4.7 along b and 3.5 along c). The plasmon is given for light polarised along b, where the crystal conducts best. That polarisation's ε₁ first rises through zero at 3.80 eV, but with an ε₂ of 3.2 that is too damped to count as a plasmon. With such a loss a zero counts only if its width is under a fifth of its energy, and this one's width is 1.75 eV. The lowest zero that is sharp, or has little loss, is the plasmon at 10.64 eV. By axis, the lowest plasmons are: none under 8 eV (a zero at 2.52 eV is too damped) along a, none under 8 eV (a zero at 3.80 eV is too damped) along b and 3.78 eV along c.", "Up to 8 eV, the mean ε₂ of the transitions between bands has local peaks of 5.3 at 2.9 eV and 5.4 at 4.9 eV. For light polarised along b, the ε₂ of the transitions between bands is already over 1 at 0.3 eV, the lowest energy that is looked at, so no onset is given. A clear window, in which it stays under 1 just above the plasmon, is looked for only where the plasmon lies under 5 eV.", "At 633 nm, depending on the polarisation, it reflects 84% along a, 79% along b and 83% along c, a contrast of 5 points.", "Between 0.5 and 5 eV, a small sphere of it in water absorbs with its most prominent peak at 2.29 eV, where its cross-section for each volume is 92 μm² per μm³ and ε is −3.1 + 2.2i for the polarisation that absorbs most. The sphere's plasmon needs ε₁ near −3.5 and a small ε₂.", "From 4.94 eV to 5.68 eV, ε₁ is negative for one polarisation and positive for another, and that is the widest of several such stretches. But to count as hyperbolic it has to be larger in size than ε₂ in both, and no such range is 0.05 eV wide. Within that stretch it comes nearest at 5.03 eV, where ε is 0.11 + 4.9i along a, 0.53 + 5.6i along b and −0.52 + 5.0i along c."]}, "run_times": {"this_property": ["r²SCAN single point with independent-particle optics (11 atoms, 192 k-points, 96-point k-mesh for the optics, 187 bands, k·p interpolation between the k-points): 2.3 min on 4 vCPUs (AMD EPYC)."]}}